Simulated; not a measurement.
{"series": "ScBr3* → ScBr2* + Br*, on the clean faces of conductors", "what_changes": "the face", "about": "These values are gathered from the members' own records, and the series may have further members that aren't given here. A pair of members is compared in the methods that have both. The methods disagree on it if two put it in opposite orders, each by more than any stated margin, and it's otherwise too close to tell if one is within that margin. Signs are counted likewise. A percentage is null where the mean size is within the margin. Agreement between methods doesn't show that they're right.", "quantities": [{"quantity": "the reaction's energy, in eV", "methods_and_checks": ["Plane-wave PAW DFT. rev-vdW-DF2 made the structures and vibrations, from starts that learned potentials proposed, and r²SCAN+rVV10, optB88-vdW and RPBE are single points on those structures. optB88-vdW is close kin to rev-vdW-DF2, so their agreement shows little, and RPBE has no dispersion, so it binds large fragments too weakly. A star marks what is adsorbed. Each fragment is alone in its cell on a clean face, where a film that grows is crowded and rough. Energies are electronic, with no zero-point energy unless they say so. Against 9 binding energies of H, O and small molecules on Ru, Rh and Ir, derived from measurements, the mean absolute error was 0.33 eV (29% of the mean size) in rev-vdW-DF2, 0.49 (43%) in r²SCAN+rVV10, 0.33 (29%) in optB88-vdW and 0.29 (25%) in RPBE. In rev-vdW-DF2, all of them were too strong. RPBE's error is mostly that of NH₃ and two alkanes, which it binds too weakly or not at all. In rev-vdW-DF2, 7 differences between them of over 0.2 eV (0.61 on average) were 25% off, and 100% had the right sign. So rev-vdW-DF2 missed our pass mark (0.2 eV and 25%, with differences under 50% off and 85% right in sign). Trends between faces are barely tested. No measured case had a halogen, a precursor or a large ligand, or was on Mo or a compound. In all 26 whole reactions that were checked against tabulated enthalpies (of metal halides, carbonyls and RuO₄), all four methods put the way from the gaseous precursor to the film too far uphill, by a mean 1.6 to 1.9 eV a molecule (47% to 57% of the mean size). Their spread doesn't show this error, and how it's shared among the steps is unknown."], "members": [{"member": "Al₃Sc(111)", "rev-vdW-DF2": 0.66, "r²SCAN+rVV10": 0.68, "optB88-vdW": 0.7, "RPBE": 0.65}, {"member": "ScSi(010)", "rev-vdW-DF2": 0.56, "r²SCAN+rVV10": 0.43, "optB88-vdW": 0.53, "RPBE": 0.36}], "agreement": {"margin": 0.05, "all methods but RPBE": {"on_each_member's_sign": {"agree": 2, "disagree": 0}, "on_each_pair's_order": {"agree": 1, "disagree": 0}}, "all methods": {"on_each_member's_sign": {"agree": 2, "disagree": 0}, "on_each_pair's_order": {"agree": 1, "disagree": 0}}, "r²SCAN+rVV10 against rev-vdW-DF2": {"on_each_member's_sign": {"agree": 2, "disagree": 0}, "on_each_pair's_order": {"agree": 1, "disagree": 0}, "mean_difference": -0.055, "mean_absolute_difference_as_percent_of_the_mean_size": 12.3, "mean_absolute_difference_in_changes_between_members_as_percent_of_their_mean_size": 150.0}, "optB88-vdW against rev-vdW-DF2": {"on_each_member's_sign": {"agree": 2, "disagree": 0}, "on_each_pair's_order": {"agree": 1, "disagree": 0}, "mean_difference": 0.005, "mean_absolute_difference_as_percent_of_the_mean_size": 5.7, "mean_absolute_difference_in_changes_between_members_as_percent_of_their_mean_size": 70.0}, "RPBE against rev-vdW-DF2": {"on_each_member's_sign": {"agree": 2, "disagree": 0}, "on_each_pair's_order": {"agree": 1, "disagree": 0}, "mean_difference": -0.105, "mean_absolute_difference_as_percent_of_the_mean_size": 17.2, "mean_absolute_difference_in_changes_between_members_as_percent_of_their_mean_size": 190.0}}}, {"quantity": "the barrier, as the rise from the reactants to the highest of them, the top and the products, in eV", "methods_and_checks": ["Plane-wave PAW DFT. rev-vdW-DF2 made the structures and vibrations, from starts that learned potentials proposed, and r²SCAN+rVV10, optB88-vdW and RPBE are single points on those structures. optB88-vdW is close kin to rev-vdW-DF2, so their agreement shows little, and RPBE has no dispersion, so it binds large fragments too weakly. A star marks what is adsorbed. Each fragment is alone in its cell on a clean face, where a film that grows is crowded and rough. Energies are electronic, with no zero-point energy unless they say so. Against 15 barriers of small molecules on Ru, Rh, Ir and NiAl, derived from measurements (three are those of functionals that match molecular beams, one of them RPBE), the mean absolute error was 0.41 eV (46% of the mean size) in rev-vdW-DF2, 0.50 (55%) in r²SCAN+rVV10, 0.35 (39%) in optB88-vdW and 0.16 (18%) in RPBE. On average rev-vdW-DF2 put the 7 from the gas 0.56 eV (77%) too low, the 5 splittings on the surface 0.29 eV (31%) too low and the 3 recombinations 0.28 eV (22%) too high. In rev-vdW-DF2, 29 differences between them of over 0.2 eV (0.87 on average) were 58% off, and 86% had the right sign. So rev-vdW-DF2 missed our pass mark (0.2 eV and 25%, with differences under 50% off and 85% right in sign). RPBE met it. Trends between faces are barely tested. No measured case had a halogen, a precursor or a large ligand, or was on Mo or a silicide. In all 26 whole reactions that were checked against tabulated enthalpies (of metal halides, carbonyls and RuO₄), all four methods put the way from the gaseous precursor to the film too far uphill, by a mean 1.6 to 1.9 eV a molecule (47% to 57% of the mean size). Their spread doesn't show this error, and how it's shared among the steps is unknown."], "members": [{"member": "Al₃Sc(111)", "r²SCAN+rVV10": 0.87, "optB88-vdW": 0.81, "RPBE": 0.76}, {"member": "ScSi(010)", "rev-vdW-DF2": 0.7, "r²SCAN+rVV10": 0.64, "optB88-vdW": 0.66, "RPBE": 0.61}]}]}